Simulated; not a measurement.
{"formula": "Mg2HfTi", "space_group": "R3m", "property": "Bader charges", "method": {"name": "r²SCAN, with Bader's analysis of the density", "program": "our DFT code", "known_error": "In our tests on over 100 crystals, our DFT code's and VASP's mean charges of an element differed by 0.01 e in the median, and by about 0.3 e at most, in perchlorates, where our DFT code's match a calculation with all the electrons."}, "notes": ["Sites are numbered by element in the order of the structure's list, and are given only where an element's atoms differ by 0.05 e or more.", "A Bader charge is not an oxidation state: in a salt it's usually smaller, and in an alloy it also counts how the atoms share the space.", "Our own script averages the atoms' charges, and gives any maximum of the density on a bond between two like atoms of a non-metal or metalloid to those atoms.", "Electrons between the atoms, as in an electride, count as an atom's unless the density has a maximum there.", "The values leave out spin–orbit coupling."], "values": {"mean_charges_e": {"Mg": 0.57, "Hf": -1.01, "Ti": -0.12}, "charges_of_unlike_sites_e": {"Mg1": 0.51, "Mg2": 0.62}, "mean_basin_volumes_Å3": {"Mg": 16.1, "Hf": 30.8, "Ti": 21.5}}, "structure": {"cell": {"a": 3.115, "c": 30.146}, "sites": [["Mg", "3a", 0, 0, 0], ["Mg", "3a", 0, 0, 0.4204], ["Hf", "3a", 0, 0, 0.5786], ["Ti", "3a", 0, 0, 0.8366]], "relaxed_in": "r²SCAN", "starting_structure": "a calculated one from the Alexandria database"}, "ground_state": {"method": "r²SCAN", "program": "our DFT code", "energy_above_hull_meV_per_atom": 84, "magnetic_order": "none"}, "run_times": {"this_property": ["Our DFT code, r²SCAN single point with Bader charges (4 atoms, 2,646 k-points): 62 s on 4 vCPUs (AMD EPYC)."]}}